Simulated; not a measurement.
{"formula": "Zr2Fe3Co", "space_group": "P6_3/mmc", "property": "orbital make-up of the electronic states", "method": {"name": "r²SCAN, with Löwdin's projections of the states", "program": "our DFT code", "known_error": "In our tests on 61 crystals, our DFT code and VASP agreed within 0.05 eV on a centre and 1 point on a share nine times in ten, but another choice of orbitals often changes a share by 10 to 60% of itself, and typically moves a centre by 0.1 eV, or by 0.3 for an early metal's d and 0.7 for a metal's p."}, "notes": ["Our DFT code projects the states on free atoms' orbitals, made orthogonal by Löwdin's method, and our own script averages over energy, so counts and shares are approximate.", "A shell's centre is the mean energy of the middle 80% of its filled states, over all its element's atoms, and its marks are the means around their 10% and 90% points. Its count includes its share of the bonds, so a formally empty shell has one too.", "Energies are from the Fermi level, and states are counted down to −12 eV, or −17 for Zr 4d. A shell may have gaps between its marks, so its centre is a mean and needn't be a level. Weight in a distant band can pull a mark far out, and the centre too.", "Densities of states are of both spins, and are converged to about 5%, except beside narrow peaks and in dips. Those at the Fermi level are averaged over about 0.1 eV, so beside a steep edge they take in its tail.", "The rest of the states lies in shells that aren't named, such as most elements' outer s, or in no orbital, as between the atoms. Most metals' empty p shells aren't projected on, so their neighbours' counts and shares take in part of that weight.", "The remaining notes are on the crystal's structure and ground state.", "r²SCAN puts the magnetic metals Cr, Fe and Co too low in energy beside many of their compounds, so one that has been made can seem unstable, most of all where that element is among its competing phases.", "r²SCAN can give a metal moments that are too large, or that the real one lacks, and can choose the wrong order."], "values": {"filled_shells": {"Zr 4d": {"electrons_per_atom": 3.2, "centre_eV": -2.33, "lower_mark_eV": -4.5, "upper_mark_eV": -0.6}, "Fe 3d": {"electrons_per_atom": 6.7, "centre_eV": -2.76, "lower_mark_eV": -4.4, "upper_mark_eV": -1.1}, "Co 3d": {"electrons_per_atom": 7.7, "centre_eV": -2.73, "lower_mark_eV": -4.4, "upper_mark_eV": -1.3}}, "states_at_the_fermi_level_per_eV_per_atom": 0.69, "mean_states_per_eV_per_atom_in_ranges_from_the_fermi_level": {"−1.5 to 0 eV": 0.9, "−0.3 to 0 eV": 0.65, "0 to 0.3 eV": 0.81, "0 to 1.5 eV": 1.19}, "shares_at_the_fermi_level_percent": {"Fe 3d": 40, "Zr 4d": 34, "Co 3d": 12, "the rest": 14}, "states_at_the_fermi_level_per_eV_per_atom_of_its_element": {"Zr 4d": 0.71, "Fe 3d": 0.55, "Co 3d": 0.51}}, "structure": {"cell": {"a": 5.028, "c": 8.134}, "sites": [["Zr", "4f", "1/3", "2/3", 0.0595], ["Fe", "6h", 0.8333, 0.6666, 0.25], ["Co", "2a", 0, 0, 0]], "relaxed_in": "r²SCAN", "starting_structure": "a calculated one from the Alexandria database"}, "ground_state": {"method": "r²SCAN", "program": "our DFT code", "energy_above_hull_meV_per_atom": 17, "magnetic_order": "ferrimagnetic"}, "notes_on_the_results": {"notes": ["Within 1.5 eV of the Fermi level the density of states, per eV and atom and averaged over about 0.1 eV, is highest (1.98) at the lower end of that range. Within 1.5 eV of the Fermi level it is lowest (0.36) at −0.45 eV."]}, "run_times": {"this_property": ["Our DFT code, r²SCAN single point with density of states (12 atoms, 320 k-points, 1,800-point k-mesh for the density of states, spin-polarised): 27 s on 16 vCPUs (AMD EPYC)."]}}